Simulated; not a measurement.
{"formula": "InTiTaO6", "space_group": "P-31c", "property": "spin–orbit splittings at the band edges", "method": {"name": "r²SCAN with spin–orbit coupling", "program": "dft", "known_error": "In our tests on 11 semiconductors with no atom heavier than tellurium, r²SCAN's split-off energies were typically 5% under the measured ones (in Carrier and Wei, arXiv:cond-mat/0403409), while its gaps are usually too narrow, and its spin splittings have had only one test against measurement (Sakano et al., arXiv:1205.3005)."}, "notes": ["The bands, and so the gap, were made self-consistent with spin–orbit coupling, with no atom moved.", "The crystal has an inversion, which with time reversal keeps every level twofold, so no band's spins are split.", "Coordinates of k are in the reciprocal axes of the conventional cell.", "The remaining notes are on the crystal's structure and ground state.", "In a wide-gap oxide of Ti, V, Nb, Ta, Mo or W, the gap in r²SCAN is typically 0 to 15% below the measured edge of absorption, by our tests."], "structure": {"cell": {"a": 5.138, "c": 9.156}, "sites": [["In", "2b", 0, 0, 0], ["Ti", "2c", "1/3", "2/3", 0.25], ["Ta", "2d", "2/3", "1/3", 0.25], ["O", "12i", 0.0032, 0.3544, 0.135]], "relaxed_in": "r²SCAN", "starting_structure": "a calculated one from the Alexandria database"}, "values": {"r²SCAN_gap_without_the_coupling_eV": 3.12, "r²SCAN_gap_with_the_coupling_eV": 3.12, "valence_top_at": "near k = (0.21, 0.01, 0)", "conduction_bottom_at": "near k = (0.33, 0.33, 0.47)", "valence_spin_splitting_meV": 0, "valence_spin_splitting_coefficient_α_eV_Å": 0, "conduction_spin_splitting_meV": 0, "conduction_spin_splitting_coefficient_α_eV_Å": 0}, "ground_state": {"method": "r²SCAN", "program": "dft", "energy_above_hull_meV_per_atom": 41, "magnetic_order": "none"}, "notes_on_the_results": {"notes": ["Without the coupling, neither edge is a threefold level that lies clear of the other bands, so no split-off energy is given."]}, "run_times": {"this_property": ["r²SCAN+SOC single point with band energies (18 atoms, 48 k-points, with a search for the band edges over many further k-points): 18 s on 16 vCPUs (AMD EPYC)."]}}